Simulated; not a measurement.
{"formula": "LaNi6Ga4", "space_group": "P-6m2", "property": "Bader charges", "method": {"name": "r²SCAN, with Bader's analysis of the density", "program": "our DFT code", "known_error": "In our tests on over 100 crystals, our DFT code's and VASP's mean charges of an element differed by 0.01 e in the median, and by about 0.3 e at most, in perchlorates, where our DFT code's match a calculation with all the electrons."}, "notes": ["Sites are numbered by element in the order of the structure's list, and are given only where an element's atoms differ by 0.05 e or more.", "A Bader charge is not an oxidation state: in a salt it's usually smaller, and in an alloy it also counts how the atoms share the space.", "Our own script averages the atoms' charges, and gives any maximum of the density on a bond between two like atoms of a non-metal or metalloid to those atoms.", "Electrons between the atoms, as in an electride, count as an atom's unless the density has a maximum there."], "structure": {"cell": {"a": 6.812, "c": 3.846}, "sites": [["La", "1a", 0, 0, 0], ["Ni", "3j", 0.5351, 0.4649, 0], ["Ni", "3k", 0.2091, 0.7909, 0.5], ["Ga", "1c", "1/3", "2/3", 0], ["Ga", "3k", 0.7979, 0.2021, 0.5]], "relaxed_in": "r²SCAN", "starting_structure": "a calculated one from the Alexandria database"}, "values": {"mean_charges_e": {"La": 1.49, "Ni": -0.29, "Ga": 0.06}, "charges_of_unlike_sites_e": {"Ni1": -0.26, "Ni2": -0.32, "Ga1": 0.2, "Ga2": 0.01}, "mean_basin_volumes_Å3": {"La": 20.0, "Ni": 13.4, "Ga": 13.6}}, "ground_state": {"method": "r²SCAN", "program": "our DFT code", "energy_above_hull_meV_per_atom": 48, "magnetic_order": "none"}, "run_times": {"this_property": ["Our DFT code, r²SCAN single point with Bader charges (11 atoms, 832 k-points): 63 s on 4 vCPUs (AMD EPYC)."]}}